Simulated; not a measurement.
{"material": "amorphous SiO₂/largely crystalline HfO₂ with an oxide layer of 75% Ge and 25% Pr", "family": "dipole layers between amorphous silica and largely crystalline hafnia", "design": {"dopant": "Ge", "codopant": "Pr", "share": 25}, "added_cations_1e14_per_cm2": {"Ge": 5.44, "Pr": 1.81}, "method": "Learned potentials made this structure. NEP89 quenched the two films, and PET-MAD relaxed them, and then, with every mass set to 25 u, melted the middle of the stack at 5000 K, held it at 3200 K for 4.5 ps, cooled it to 1400 K in 9 ps and then to 100 K, and relaxed it. r²SCAN in our DFT code at 500 eV (PAW, Γ point, dipole correction) then relaxed it for up to 12 steps, towards 0.12 eV/Å. Atoms tagged 0 stayed where the potentials put them, and those tagged 2 moved as one body. The undoped stacks' and crystalline oxides' values were calculated beforehand in our DFT code, with the same PAW files. A threshold shift is the vacuum step of a blank, which is the same stack with a layer of HfO₂, less this stack's. The learned potential is poor for open 4f shells, so it melted La in place of Pr, and only the DFT relaxation tells the two apart. There Pr is trivalent, with its 4f electrons held in the core, so their levels are left out of the gap.", "check_against_measurements": "This method missed its check: for six elements, differences between mean shifts were 0.32 V off, where 0.25 was allowed and predicting no change gives 0.44. That supports a large change's direction, and not its size. The other quantities are unchecked. No measured shift was compared for Ge. No measured shift was compared for Pr.", "limits": "There is no silicon channel, gate metal or fixed charge, and the layer was put at the interface by hand. The potentials have no explicit long-range electrostatics. PET-MAD's energies favour large dipoles more than r²SCAN's do, so it probably exaggerates differences between layers. The slab's free faces can set its gap. The melt's height is fixed by an assumed volume for each oxide, which the added thickness mostly repeats.", "note": "This is one small glass. Its step scatters from glass to glass by 0.6 to 1.2 V, depending on the layer, so only the mean of many is a prediction. A state's shares are as our DFT code divides it among the atoms, and another division would give other shares.", "caution": "Some of these results are doubtful; see the notes after them.", "zero_of_the_shifts": "The blank only adds HfO₂ to HfO₂, which should shift nothing, yet its vacuum step lies 0.26 ± 0.05 V from that of the stack with no layer, for an unknown cause. So the zero of these shifts is unsure by about that much, and those from the blank were mostly more negative than the measured ones. This layer's mean shift is negative from the blank and positive from the stack with no layer, so the calculation doesn't show which way it moves a threshold.", "threshold_shift_of_all_cells_V": {"mean": -0.194, "standard_error": 0.071, "cells": 126, "mean_from_the_stack_with_no_layer": 0.079}, "r2SCAN": {"vacuum_step_hafnia_less_silica_eV": -2.399, "slab_gap_eV": 3.855, "highest_filled_state_shares": {"O": 0.96, "Si": 0.03, "Hf": 0.01, "Ge": 0.01, "Pr": 0.0}, "lowest_empty_state_shares": {"O": 0.46, "Si": 0.0, "Hf": 0.47, "Ge": 0.06, "Pr": 0.0}, "threshold_shift_V": 0.475, "largest_force_left_eV_per_angstrom": 0.035, "dopants": {"Ge": {"effective_coordination_number": 4.42, "oxygen_bond_angstrom": 1.783, "share_of_its_oxygens_on_Si": 0.22, "share_of_its_oxygens_on_Hf": 0.65}, "Pr": {"effective_coordination_number": 5.1, "oxygen_bond_angstrom": 2.418, "share_of_its_oxygens_on_Si": 0.5, "share_of_its_oxygens_on_Hf": 0.5}}, "Si_O_Si_bridges": 43, "oxygens_on_one_Si": 10, "O_O_bonds": 0}, "structure_from_the_learned_potentials": {"cell_angstrom": [10.5, 10.5, 29.0], "elements": "O O O O O Si O Si O O O O Si O Si O Si O Si O O O O Si O Si Si Si O Si O O O Si O Si Si O Si Si O O Si O O Si O Si O O O O O O O Si Si O O O O Si O O O O O O Si O O Si O O O O Hf O Hf Hf Hf Hf O O O O O O O Hf O O O O O O Hf O Hf Hf O O O O O O Hf O O O O Hf O Hf O O O Hf O Hf O O O O Hf O O O O O Hf Hf Hf O O Hf Hf O O Hf O Hf Hf Hf Ge Ge Ge O O O O Ge O Pr O O O O Ge O O O O O Pr O Ge", "tags": "11101000101010011001111111101001000111111101001000110011101000000100001011211122222121222121112122121111212211212121222222112212221211111211211211111111111111111111111", "positions_angstrom": [[4.424, 1.771, 10.178], [2.728, 7.744, 9.871], [9.708, 9.318, 14.654], [7.817, 4.798, 7.92], [0.249, 4.754, 12.034], [1.522, 1.25, 6.169], [5.402, 3.393, 7.663], [4.64, 0.647, 6.3], [9.728, 2.379, 17.097], [2.52, 8.545, 5.349], [4.013, 4.352, 9.729], [1.077, 5.396, 6.65], [4.465, 0.405, 9.358], [9.558, 6.74, 7.881], [8.636, 4.002, 6.764], [9.652, 1.062, 9.551], [3.672, 5.789, 13.654], [3.071, 0.876, 6.055], [10.462, 2.067, 8.522], [5.722, 10.142, 12.683], [1.628, 5.428, 9.983], [7.66, 6.81, 9.644], [7.459, 8.061, 17.981], [10.367, 6.308, 12.468], [9.202, 2.481, 11.854], [2.176, 6.645, 10.915], [6.522, 9.999, 11.302], [1.106, 8.886, 6.066], [6.217, 6.442, 11.716], [4.436, 5.568, 5.668], [0.708, 10.421, 5.606], [0.678, 3.016, 9.704], [4.964, 9.688, 5.667], [10.241, 6.297, 6.462], [1.336, 2.779, 5.564], [0.114, 10.286, 13.723], [6.131, 4.965, 12.357], [7.6, 0.676, 11.057], [4.28, 3.213, 10.88], [9.174, 1.012, 11.136], [3.77, 7.18, 14.409], [9.497, 4.964, 9.857], [2.011, 4.146, 6.196], [10.042, 0.047, 12.177], [1.316, 8.785, 7.693], [4.153, 4.334, 8.148], [3.216, 3.038, 12.063], [5.995, 3.208, 6.139], [0.04, 7.7, 5.684], [4.352, 5.691, 7.289], [0.132, 6.548, 14.021], [4.245, 0.695, 14.894], [7.597, 3.036, 6.033], [9.241, 5.176, 5.794], [2.993, 10.23, 9.235], [0.416, 4.442, 10.408], [7.578, 7.156, 11.218], [9.753, 3.099, 7.505], [7.468, 8.721, 11.377], [5.626, 4.54, 5.274], [3.855, 8.33, 7.588], [4.02, 8.399, 5.958], [4.667, 7.1, 5.222], [5.421, 1.825, 5.535], [1.115, 1.322, 7.714], [5.481, 9.884, 10.079], [2.792, 3.655, 7.549], [5.012, 0.698, 7.884], [2.661, 8.774, 8.61], [3.067, 4.83, 5.154], [5.729, 3.733, 11.398], [8.626, 5.834, 8.85], [5.773, 8.359, 19.951], [9.48, 3.01, 19.58], [2.208, 2.056, 23.845], [3.2, 5.023, 17.701], [3.971, 9.497, 19.548], [4.055, 7.694, 18.04], [7.458, 8.453, 23.418], [2.206, 5.867, 22.322], [0.457, 8.454, 23.42], [0.458, 3.203, 23.42], [7.458, 6.98, 22.03], [9.074, 0.448, 20.172], [0.457, 9.705, 21.836], [9.086, 8.366, 19.987], [0.458, 1.732, 22.03], [5.708, 7.308, 23.844], [0.458, 4.455, 21.837], [5.828, 6.939, 18.593], [9.205, 9.747, 23.791], [9.305, 7.143, 16.447], [5.764, 3.167, 19.99], [2.304, 5.578, 20.148], [9.206, 2.056, 23.844], [0.618, 4.743, 16.026], [3.958, 8.453, 23.421], [7.456, 1.731, 22.03], [8.311, 9.188, 16.134], [5.707, 5.867, 22.322], [8.635, 10.282, 17.869], [3.128, 10.202, 17.757], [5.31, 5.645, 20.005], [0.405, 8.142, 18.339], [2.207, 7.307, 23.846], [2.302, 8.364, 19.897], [5.706, 0.618, 22.319], [9.207, 7.306, 23.845], [5.662, 0.457, 20.29], [2.287, 2.599, 16.413], [3.955, 4.453, 21.839], [2.324, 1.454, 18.181], [7.457, 9.704, 21.834], [2.102, 6.927, 18.442], [3.955, 9.703, 21.837], [6.751, 2.089, 13.533], [2.205, 9.748, 23.794], [2.206, 0.618, 22.32], [0.458, 6.981, 22.031], [9.207, 0.618, 22.319], [5.707, 2.057, 23.845], [5.706, 4.499, 23.796], [5.1, 5.032, 13.583], [9.192, 5.518, 20.23], [7.457, 3.203, 23.42], [3.957, 1.731, 22.031], [7.428, 5.496, 18.385], [3.957, 6.98, 22.034], [7.455, 4.454, 21.837], [2.204, 4.498, 23.797], [7.624, 4.018, 19.731], [9.207, 5.868, 22.321], [7.438, 9.596, 19.548], [2.398, 0.388, 20.142], [7.457, 2.21, 18.549], [6.137, 0.422, 14.415], [3.908, 4.087, 19.681], [9.207, 4.496, 23.793], [1.749, 7.188, 16.358], [9.19, 6.899, 18.592], [5.708, 9.749, 23.793], [0.506, 4.32, 19.807], [0.474, 9.545, 19.745], [3.957, 3.203, 23.421], [0.265, 6.45, 15.724], [9.239, 1.421, 18.54], [2.313, 4.363, 16.283], [6.561, 9.124, 15.322], [8.948, 3.38, 14.63], [0.119, 1.291, 14.493], [7.643, 4.667, 12.8], [9.296, 1.937, 15.498], [2.05, 3.072, 19.49], [2.582, 1.984, 13.912], [5.922, 10.462, 18.056], [0.463, 0.683, 18.504], [3.135, 6.053, 12.115], [4.231, 2.319, 18.389], [5.789, 1.568, 18.854], [0.891, 7.291, 11.67], [2.876, 4.622, 14.6], [8.897, 6.765, 12.043], [0.393, 5.662, 18.368], [8.019, 0.724, 15.483], [3.272, 8.998, 15.473], [1.718, 10.036, 13.826], [8.121, 3.054, 13.117]]}, "structure_after_r2SCAN": {"cell_angstrom": [10.5, 10.5, 29.0], "elements": "O O O O O Si O Si O O O O Si O Si O Si O Si O O O O Si O Si Si Si O Si O O O Si O Si Si O Si Si O O Si O O Si O Si O O O O O O O Si Si O O O O Si O O O O O O Si O O Si O O O O Hf O Hf Hf Hf Hf O O O O O O O Hf O O O O O O Hf O Hf Hf O O O O O O Hf O O O O Hf O Hf O O O Hf O Hf O O O O Hf O O O O O Hf Hf Hf O O Hf Hf O O Hf O Hf Hf Hf Ge Ge Ge O O O O Ge O Pr O O O O Ge O O O O O Pr O Ge", "tags": "11101000101010011001111111101001000111111101001000110011101000000100001011211122222121222121112122121111212211212121222222112212221211111211211211111111111111111111111", "positions_angstrom": [[4.339, 1.82, 10.159], [2.728, 7.755, 9.863], [9.535, 9.484, 14.637], [7.817, 4.798, 7.92], [0.177, 4.841, 12.052], [1.522, 1.25, 6.169], [5.402, 3.393, 7.663], [4.64, 0.647, 6.3], [9.414, 2.672, 16.99], [2.52, 8.545, 5.349], [3.971, 4.403, 9.717], [1.077, 5.396, 6.65], [4.403, 0.45, 9.34], [9.558, 6.74, 7.881], [8.636, 4.002, 6.764], [9.615, 1.07, 9.521], [3.594, 5.964, 13.673], [3.071, 0.876, 6.055], [10.462, 2.067, 8.522], [5.649, 10.262, 12.636], [1.605, 5.431, 10.012], [7.63, 6.83, 9.59], [7.138, 8.355, 17.86], [10.266, 6.416, 12.385], [9.124, 2.585, 11.73], [2.117, 6.693, 10.897], [6.454, 10.067, 11.266], [1.106, 8.886, 6.066], [6.075, 6.536, 11.601], [4.436, 5.568, 5.668], [0.708, 10.421, 5.606], [0.654, 3.021, 9.727], [4.964, 9.688, 5.667], [10.241, 6.297, 6.462], [1.336, 2.779, 5.564], [-0.024, 10.424, 13.726], [5.988, 5.086, 12.304], [7.526, 0.748, 11.012], [4.145, 3.254, 10.867], [9.098, 1.081, 11.082], [3.675, 7.308, 14.498], [9.475, 4.97, 9.87], [2.011, 4.146, 6.196], [9.943, 0.159, 12.173], [1.316, 8.785, 7.693], [4.153, 4.334, 8.148], [3.017, 3.115, 11.988], [5.995, 3.208, 6.139], [0.04, 7.7, 5.684], [4.352, 5.691, 7.289], [0.005, 6.816, 13.912], [4.069, 0.935, 14.796], [7.597, 3.036, 6.033], [9.241, 5.176, 5.794], [2.949, 10.248, 9.217], [0.388, 4.452, 10.433], [7.473, 7.218, 11.141], [9.753, 3.099, 7.505], [7.383, 8.782, 11.34], [5.626, 4.54, 5.274], [3.855, 8.33, 7.588], [4.02, 8.399, 5.958], [4.667, 7.1, 5.222], [5.421, 1.825, 5.535], [1.115, 1.322, 7.714], [5.405, 9.924, 10.068], [2.792, 3.655, 7.549], [5.012, 0.698, 7.884], [2.661, 8.774, 8.61], [3.067, 4.83, 5.154], [5.556, 3.791, 11.459], [8.626, 5.834, 8.85], [5.424, 8.663, 19.802], [9.127, 3.326, 19.455], [1.844, 2.381, 23.714], [2.902, 5.323, 17.609], [3.626, 9.822, 19.416], [3.714, 8.025, 17.87], [7.094, 8.779, 23.287], [1.842, 6.192, 22.191], [0.094, 8.78, 23.289], [0.094, 3.528, 23.289], [7.094, 7.306, 21.899], [8.702, 0.771, 20.059], [0.093, 10.03, 21.704], [8.736, 8.67, 19.877], [0.094, 2.057, 21.899], [5.345, 7.634, 23.713], [0.094, 4.78, 21.706], [5.474, 7.25, 18.436], [8.842, 10.073, 23.66], [9.007, 7.378, 16.334], [5.42, 3.487, 19.869], [1.933, 5.897, 20.033], [8.843, 2.381, 23.712], [0.401, 5.069, 15.917], [3.594, 8.778, 23.29], [7.093, 2.056, 21.898], [8.052, 9.42, 16.052], [5.343, 6.192, 22.191], [8.303, 10.574, 17.772], [2.78, 10.512, 17.635], [4.932, 5.981, 19.858], [0.046, 8.446, 18.228], [1.843, 7.632, 23.715], [1.96, 8.682, 19.765], [5.343, 0.943, 22.188], [8.844, 7.632, 23.714], [5.3, 0.775, 20.162], [1.966, 2.868, 16.311], [3.592, 4.778, 21.708], [1.967, 1.756, 18.072], [7.093, 10.029, 21.703], [1.762, 7.246, 18.32], [3.592, 10.028, 21.706], [6.67, 2.25, 13.404], [1.841, 10.074, 23.663], [1.843, 0.943, 22.189], [0.094, 7.306, 21.9], [8.844, 0.944, 22.188], [5.344, 2.383, 23.714], [5.343, 4.824, 23.665], [5.036, 5.226, 13.592], [8.844, 5.827, 20.106], [7.094, 3.528, 23.289], [3.594, 2.056, 21.9], [7.076, 5.797, 18.272], [3.593, 7.305, 21.903], [7.091, 4.779, 21.706], [1.841, 4.823, 23.666], [7.272, 4.325, 19.599], [8.844, 6.193, 22.19], [7.092, 9.902, 19.42], [2.066, 0.711, 20.019], [7.109, 2.517, 18.421], [5.96, 0.66, 14.316], [3.563, 4.4, 19.556], [8.843, 4.822, 23.662], [1.451, 7.568, 16.266], [8.846, 7.19, 18.477], [5.344, 10.074, 23.662], [0.158, 4.636, 19.677], [0.112, 9.844, 19.618], [3.594, 3.528, 23.29], [0.01, 6.771, 15.614], [8.885, 1.729, 18.425], [2.066, 4.629, 16.174], [6.295, 9.37, 15.272], [8.868, 3.569, 14.454], [-0.026, 1.442, 14.475], [7.527, 4.803, 12.653], [9.116, 2.152, 15.384], [1.696, 3.391, 19.36], [2.351, 2.161, 13.893], [5.569, 10.763, 17.932], [0.111, 0.985, 18.41], [3.058, 6.195, 12.142], [3.876, 2.621, 18.285], [5.44, 1.875, 18.721], [0.791, 7.363, 11.551], [2.757, 4.772, 14.545], [8.789, 6.838, 11.971], [0.056, 5.971, 18.239], [7.846, 0.93, 15.364], [3.156, 9.231, 15.454], [1.58, 10.195, 13.863], [8.032, 3.203, 12.953]]}, "notes_on_the_results": {"known_limit": "Where our DFT code holds a lanthanide's 4f shell in the core, it uses pslibrary's PAW files with an added f projector. That projector was set by agreement with VASP, so a repeat in VASP isn't wholly independent. "}, "run_times": ["melt and quench of 2 cells with the learned potential PET-MAD, 64 runs (167 atoms): 2,354 to 7,652 s each on 4 vCPUs (AMD EPYC, Intel Xeon).", "r²SCAN relaxation in our DFT code, 128 runs (167 atoms): 115 to 1,089 s each on 16 vCPUs (AMD EPYC, Intel Xeon).", "HSE06 single point in our DFT code, 4 runs (167 atoms): 449 to 905 s each on 16 vCPUs (AMD EPYC, Intel Xeon)."]}